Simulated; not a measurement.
{"material": "amorphous Lu₀.₉Al₀.₁O₁.₅ on GaP", "family": "amorphous insulators on silicon, germanium and other cubic channels", "design": {"channel": "GaP", "host": "Lu", "guest": "Al", "share": 0.1, "nitrogen": 0}, "what": "band alignment of amorphous Lu₀.₉Al₀.₁O₁.₅ and GaP(001), as the mean of 10 stacks", "method": "A stack is periodic, with two abrupt interfaces on GaP(001), and has no native oxide, interlayer, hydrogen or fixed charge. Both of the channel's faces end in Ga. The insulator has just enough extra anions to take the electrons of the faces' cut bonds. The insulator was melted and quenched between the faces by the learned potential PET-MAD, with every mass set to 25 u, under restraints that keep the channel whole, its back bonds free of anions, the anions apart and the film unpolarised. Then r²SCAN relaxed it for up to about eight steps at one k-point, with the channel's inner planes held, and lined up the two sides by the potentials at their atoms. The insulator's edges are medians over 6 cells of the glass alone, which PET-MAD quenched and r²SCAN relaxed. They are from PBE0 with 1/ε∞ of exact exchange, in one snapshot of PET-MAD's zero-point and 300 K vibrations. The channel's edges are HSE06's at r²SCAN's lattice, with the valence edge raised as spin–orbit coupling raises r²SCAN's. The code is our DFT code, but for the channel's lattice and spin–orbit shift and the glass's ε∞, which are VASP's. The optical permittivity is from r²SCAN in VASP.", "check_against_measurements": {"summary": "This method failed its check, against internal photoemission from one group on 12 channels and photoemission from seven groups on silicon. Between channels, a change in the insulator's conduction edge over the channel's valence edge was 0.68 eV off (root mean square), where 0.5 was allowed and predicting no change gives 0.70. A change of insulator was 0.69 eV off for electrons, against 0.64, and 0.87 for holes, against 0.92. Without silica, both were about twice as far off as predicting no change. Against internal photoemission, the conduction edges of insulators other than silica lay 0.5 eV too low on silicon, on average, and 0.5 eV too high on germanium. Barriers for holes were 0.7 eV too high on average, and Al₂O₃'s and HfO₂'s on silicon 0.9 to 2.3 eV too high. Nine of the alloy channels weren't compared, SiGe among them. The channel's gap, which the barrier for electrons subtracts, is unchecked, as are the density, the permittivity and the bonds.", "properties": {}}, "caveats": ["The potential feels no long-range field, and it sets where the ions near the interface end up, and so the interface's dipole. Melting eight pairs again in r²SCAN moved their mean barriers by up to 0.7 eV, and the standard errors leave that out.", "A stack has a gap if r²SCAN gives it over 0.3 eV at its one k-point. The others are averaged in, and the mean is unsound if they are the majority.", "By our own rule, a cell is partly crystallised if its cations' strongest Bragg peak is over half a perfect crystal's. Glassy ones have 0.15 to 0.4 of it, and some lie between.", "The hybrid's gaps of these glasses can miss those of real films by about 2 eV either way. Silica's is 9.9 eV against a measured 8.9 (Afanas'ev and Stesmans, 2000)."], "percent_of_stacks_with_a_gap": 100.0, "channel_gap_ev": 2.237, "values": {"electron_barrier_ev": 1.493, "hole_barrier_ev": 1.993, "insulator_gap_ev": 5.723, "density_g_cm3": 8.917, "optical_permittivity": 3.624}, "standard_errors_of_sampling": {"electron_barrier_ev": 0.104, "hole_barrier_ev": 0.088, "insulator_gap_ev": 0.087, "density_g_cm3": 0.055, "optical_permittivity": 0.022}, "standard_deviation_between_stacks_ev": 0.259, "with_the_glass_edges_from": {"r2scan": {"electron_barrier_ev": 0.863, "hole_barrier_ev": 0.708}, "hse06": {"electron_barrier_ev": 1.138, "hole_barrier_ev": 1.569}, "dielectric_dependent_pbe0_at_rest": {"electron_barrier_ev": 1.553, "hole_barrier_ev": 2.149}}, "partly_crystallised_but_counted_with_the_rest": {"stacks": "0 of 10", "cells_of_the_glass": "0 of 6"}, "definitions": "The barrier for holes is the channel's valence edge less the insulator's, and that for electrons is the insulator's conduction edge less the channel's. By our own rule, the glass's valence edge passes over one filled level for every 20 anions, which in oxides usually puts it 0.2 to 0.7 eV under the highest, and with nitrogen can put it further. Its conduction edge passes over up to as many empty levels that are spread over fewer than ten atoms.", "run_times": ["r²SCAN and HSE06 on the channel's crystal in our DFT code (8 atoms): 15 s on 16 vCPUs (AMD EPYC).", "melt, quench and vibrations of the glass with PET-MAD, 6 runs (100 atoms): 1,459 to 2,030 s each on 4 vCPUs (AMD EPYC, Intel Xeon).", "r²SCAN relaxation of the glass in our DFT code, 6 runs (100 atoms): 178 to 624 s each on 16 vCPUs (AMD EPYC, Intel Xeon).", "levels of the glass in our DFT code, once with HSE06 and twice with dielectric-dependent PBE0, 6 runs (100 atoms): 453 to 827 s each on 16 vCPUs (AMD EPYC, Intel Xeon).", "melt and quench of the insulator on the channel with PET-MAD, 10 runs (220 atoms): 677 to 1,339 s each on 16 vCPUs (AMD EPYC, Intel Xeon).", "r²SCAN relaxation of the stack in our DFT code, 10 runs (220 atoms): 313 to 655 s each on 16 vCPUs (AMD EPYC, Intel Xeon)."]}